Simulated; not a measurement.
{"formula": "Ba3CaBi2O9", "space_group": "Immm", "property": "band gap", "method": {"name": "HSE06, without phonons or spin–orbit coupling, but for the values that name the coupling", "program": "dft", "known_error": "In our tests on 150 semiconductors to which it gave 1 to 4 eV, HSE06 missed the measured gap by 0.3 eV on average, and was up to about 1 eV too narrow in ionic ones."}, "notes": ["The change that spin–orbit coupling makes to the gap is from HSE06 made self-consistent with it.", "In our tests on 16 gaps under 4 eV, HSE06 with the coupling was 0.2 eV narrower than measured on average, and it can be 1 eV narrower in an ionic crystal."], "values": {"band_gap_eV": 1.88, "gap_type": "direct", "valence_top_at": "Γ", "conduction_bottom_at": "Γ", "least_direct_gap_eV": 1.88, "band_gap_with_spin_orbit_eV": 1.93, "least_direct_gap_with_spin_orbit_eV": 1.93}, "structure": {"cell": {"a": 6.078, "b": 8.56, "c": 18.268}, "sites": [["Ba", "4g", 0, 0.2411, 0], ["Ba", "8l", 0, 0.2528, 0.3316], ["Ca", "4i", 0, 0, 0.1666], ["Bi", "2b", 0, 0.5, 0.5], ["Bi", "2c", 0.5, 0.5, 0], ["Bi", "4j", 0.5, 0, 0.3332], ["O", "4h", 0, 0.2444, 0.5], ["O", "8l", 0, 0.2631, 0.1591], ["O", "8m", 0.2452, 0, 0.4193], ["O", "8m", 0.2555, 0, 0.2555], ["O", "8m", 0.2624, 0, 0.0793]], "relaxed_in": "r²SCAN", "starting_structure": "a calculated one from the Materials Project"}, "ground_state": {"method": "r²SCAN", "program": "dft", "energy_above_hull_meV_per_atom": 0, "band_gap_eV": 1.02, "band_gap_with_spin_orbit_eV": 1.06, "magnetic_order": "none"}, "run_times": {"this_property": ["HSE06 single point with band energies (30 atoms, 48 k-points, bands at 3 k-points): 58 s on 32 vCPUs (AMD EPYC).", "HSE06 single point (30 atoms, 9 k-points): 13 s on 16 vCPUs (AMD EPYC).", "HSE06+SOC single point (30 atoms, 9 k-points): 1.8 min on 16 vCPUs (AMD EPYC).", "Together these used 63 vCPU-minutes."]}}